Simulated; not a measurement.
{"material": "amorphous SiO₂/largely crystalline HfO₂ with an oxide layer of 75% P and 25% Nb", "family": "dipole layers between amorphous silica and largely crystalline hafnia", "design": {"dopant": "Nb", "codopant": "P", "share": 75}, "added_cations_1e14_per_cm2": {"Nb": 1.81, "P": 5.44}, "method": "Learned potentials made this structure. NEP89 quenched the two films, and PET-MAD relaxed them, and then, with every mass set to 25 u, melted the middle of the stack at 5000 K, held it at 3200 K for 4.5 ps, cooled it to 1400 K in 9 ps and then to 100 K, and relaxed it. r²SCAN at 500 eV (PAW, Γ point, dipole correction) then relaxed it for up to 12 steps, towards 0.12 eV/Å. Atoms tagged 0 stayed where the potentials put them, and those tagged 2 moved as one body. The undoped stacks' and crystalline oxides' values were calculated beforehand in the DFT code, with the same PAW files. A threshold shift is the vacuum step of a blank, which is the same stack with a layer of HfO₂, less this stack's. Each film's order is measured by the strongest Bragg peak of its outermost 12 cations, which is 1 in a perfect crystal. With only that many atoms, even a glass has a sizeable peak by chance. They are mostly atoms that are held during the melt, so either film can be less ordered nearer the layer. A cell counts only if a chain of bonds to oxygen joins the silica to the hafnia. By our own rule, a bond is within 1.25 times the sum of two covalent radii, or 3.1 Å for Ag, Cd, Hg, Tl, Pb, Bi and Po. This test wasn't applied to the blank's cells, or to those of the check against measurements. In trials with P alone, no chain of bonds joined the silica to the hafnia in 3 of 16 cells. The shift of such a cell is that of two separate faces with the oxide between them, and not of a bonded gate stack.", "check_against_measurements": "This method missed its check: for six elements, differences between mean shifts were 0.32 V off, where 0.25 was allowed and predicting no change gives 0.44. That supports a large change's direction, and not its size. The other quantities are unchecked. No measured shift was compared for Nb. No measured shift was compared for P.", "limits": "There is no silicon channel, gate metal or fixed charge, and the layer was put at the interface by hand. The potentials have no explicit long-range electrostatics. PET-MAD's energies favour large dipoles more than r²SCAN's do, so it probably exaggerates differences between layers. The slab's free faces can set its gap. The melt's height is fixed by an assumed volume for each oxide, which the added thickness mostly repeats.", "zero_of_the_shifts": "The blank only adds HfO₂ to HfO₂, which should shift nothing, yet its vacuum step lies 0.26 ± 0.05 V from that of the stack with no layer, for an unknown cause. So the zero of these shifts is unsure by about that much, and those from the blank were mostly more negative than the measured ones.", "threshold_shift_of_all_cells_V": {"mean": -0.595, "standard_error": 0.086, "cells": 114, "mean_from_the_stack_with_no_layer": -0.318}, "r2SCAN": {"vacuum_step_hafnia_less_silica_eV": -0.668, "slab_gap_eV": 3.242, "highest_filled_state_shares": {"O": 0.93, "Si": 0.0, "Hf": 0.06, "P": 0.0, "Nb": 0.0}, "lowest_empty_state_shares": {"O": 0.31, "Si": 0.0, "Hf": 0.07, "P": 0.01, "Nb": 0.61}, "threshold_shift_V": -0.94, "largest_force_left_eV_per_angstrom": 0.089, "dopants": {"Nb": {"effective_coordination_number": 4.88, "oxygen_bond_angstrom": 1.939, "share_of_its_oxygens_on_Si": 0.0, "share_of_its_oxygens_on_Hf": 0.73}, "P": {"effective_coordination_number": 3.92, "oxygen_bond_angstrom": 1.538, "share_of_its_oxygens_on_Si": 0.14, "share_of_its_oxygens_on_Hf": 0.59}}, "strongest_Bragg_peak_of_the_outermost": {"Hf": 1.0, "Si": 0.58}, "fewest_bonds_to_cut_to_part_the_films": 4, "Si_O_Si_bridges": 46, "oxygens_on_one_Si": 4, "O_O_bonds": 0}, "structure_from_the_learned_potentials": {"cell_angstrom": [10.5, 10.5, 30.0], "elements": "O O O Si O Si O Si O O O Si Si O Si O Si O O Si O O O Si Si O O O Si Si O Si O Si O Si O Si O Si O O Si O Si O O O O Si O O O O O O O O O O Si O Si O Si O O O O O Si O Hf Hf O Hf O O O O O O Hf O Hf Hf O Hf O Hf O O O O O Hf Hf Hf O O Hf O Hf O O O O Hf Hf O O O Hf O O O Hf O O Hf O O O Hf O O O O O O Hf O Hf O O O Hf O O Hf O O Hf O O O O P O P P Nb O O O O Nb O O O O O P P O O O O O O P O", "tags": "1110100110100011111010010000001110010101011001001011010100111100100011102221121221221211112211121112121211212121221211222122212121112122121212211111111111111111111111111111", "positions_angstrom": [[2.495, 5.734, 9.811], [3.875, 1.289, 11.879], [5.048, 0.002, 9.772], [3.048, 6.274, 8.408], [5.453, 5.601, 9.687], [3.704, 4.766, 5.943], [3.866, 1.414, 7.453], [3.841, 10.398, 12.66], [10.289, 8.937, 11.863], [5.513, 8.206, 5.328], [6.63, 5.352, 11.961], [8.765, 9.824, 6.261], [5.03, 0.634, 8.27], [2.208, 0.648, 5.504], [1.399, 9.103, 11.573], [4.991, 9.419, 12.037], [5.589, 7.039, 8.943], [7.509, 9.731, 11.108], [8.438, 1.756, 9.807], [8.962, 6.721, 6.452], [3.979, 5.962, 11.941], [8.94, 5.704, 7.732], [10.147, 10.12, 5.416], [2.485, 6.172, 11.346], [7.987, 1.631, 8.247], [7.657, 6.452, 5.481], [0.04, 3.918, 8.889], [5.44, 9.821, 7.378], [5.764, 9.775, 5.771], [8.961, 4.293, 8.528], [2.302, 9.904, 12.649], [5.938, 9.485, 10.714], [2.35, 2.993, 10.419], [3.611, 1.467, 5.853], [2.461, 5.691, 5.34], [5.196, 5.131, 11.226], [8.666, 0.412, 7.45], [8.999, 2.104, 11.295], [1.766, 6.825, 7.586], [0.675, 10.348, 8.998], [6.324, 6.992, 7.525], [8.199, 4.62, 9.932], [3.369, 2.808, 11.708], [6.371, 1.542, 8.32], [6.106, 6.777, 5.92], [9.269, 0.716, 12.032], [8.414, 3.063, 7.598], [5.112, 5.533, 5.517], [1.693, 9.766, 10.118], [1.471, 6.856, 5.978], [6.173, 8.059, 10.006], [0.786, 1.46, 8.973], [4.819, 0.511, 5.176], [2.766, 3.273, 13.13], [8.879, 8.308, 6.857], [4.724, 3.599, 11.263], [3.632, 4.993, 7.563], [3.628, 3.132, 5.53], [2.071, 7.666, 11.577], [10.445, 2.803, 11.174], [9.133, 9.87, 11.134], [9.713, 9.892, 9.598], [1.202, 9.896, 5.923], [1.726, 8.403, 5.443], [8.028, 4.669, 11.545], [1.096, 9.805, 7.527], [4.09, 7.516, 8.606], [7.354, 10.024, 5.444], [8.045, 3.142, 12.072], [1.259, 5.299, 11.985], [0.843, 2.84, 9.828], [10.402, 6.494, 5.71], [4.082, 9.439, 24.39], [9.338, 9.434, 24.402], [5.228, 0.686, 24.824], [2.472, 9.22, 20.503], [5.298, 6.003, 19.451], [0.302, 2.434, 23.005], [1.68, 4.656, 21.171], [5.554, 5.938, 23.005], [5.224, 4.189, 24.819], [6.707, 7.701, 21.241], [4.078, 5.936, 24.389], [8.084, 2.434, 22.819], [5.495, 9.347, 20.672], [1.42, 0.686, 23.287], [8.896, 4.96, 20.66], [0.061, 7.82, 15.517], [0.748, 1.697, 15.267], [0.219, 5.845, 20.608], [0.305, 9.436, 23.007], [8.08, 5.938, 22.818], [3.92, 0.116, 20.436], [7.58, 8.7, 17.139], [9.441, 6.597, 16.63], [1.414, 7.685, 23.283], [7.062, 5.871, 20.453], [5.205, 2.329, 20.371], [4.305, 3.954, 20.94], [2.788, 0.691, 24.763], [1.779, 3.261, 14.88], [10.482, 7.68, 24.817], [3.477, 5.767, 20.707], [5.224, 7.686, 24.82], [7.661, 6.622, 18.745], [6.35, 0.702, 21.151], [8.042, 0.686, 24.78], [9.17, 8.035, 18.44], [4.079, 2.436, 24.392], [6.82, 3.6, 20.33], [2.827, 5.932, 22.8], [0.186, 4.129, 19.199], [1.416, 4.184, 23.285], [2.833, 9.447, 22.802], [8.718, 4.046, 17.644], [5.56, 9.439, 23.01], [8.85, 3.123, 19.614], [0.043, 6.57, 18.77], [2.785, 4.187, 24.758], [9.336, 2.432, 24.402], [0.299, 5.933, 23.002], [0.987, 0.024, 20.971], [8.039, 7.687, 24.775], [6.67, 4.187, 23.301], [10.481, 4.183, 24.82], [7.718, 1.738, 18.364], [2.832, 2.434, 22.801], [4.34, 2.094, 18.449], [2.785, 7.688, 24.752], [9.209, 1.532, 20.705], [9.536, 10.13, 21.017], [1.446, 7.49, 21.193], [9.334, 5.932, 24.401], [1.073, 4.384, 16.345], [8.038, 4.185, 24.775], [8.088, 9.444, 22.819], [5.901, 7.293, 17.842], [10.486, 0.683, 24.822], [2.442, 0.713, 17.343], [6.674, 0.687, 23.304], [8.798, 10.086, 18.966], [5.558, 2.436, 23.011], [6.669, 7.687, 23.302], [5.685, 8.939, 18.799], [8.575, 8.425, 14.827], [0.932, 9.624, 15.093], [6.352, 7.288, 15.705], [0.102, 5.386, 13.024], [8.982, 0.425, 16.473], [3.722, 1.575, 17.152], [7.3, 8.482, 15.637], [10.251, 4.987, 17.52], [1.669, 7.055, 16.627], [4.011, 7.881, 20.91], [0.143, 4.13, 13.841], [4.215, 10.499, 14.26], [0.635, 0.282, 16.485], [3.399, 2.643, 16.115], [4.011, 7.214, 17.181], [2.37, 8.535, 18.581], [9.436, 8.177, 20.428], [9.266, 5.522, 12.231], [8.846, 0.819, 17.951], [2.623, 7.219, 17.817], [6.431, 9.723, 15.122], [10.254, 1.45, 18.176], [0.008, 9.032, 17.276], [6.117, 1.682, 14.569], [4.847, 0.584, 16.547], [2.58, 6.06, 18.858], [5.472, 0.484, 15.07], [0.304, 6.643, 13.85]]}, "structure_after_r2SCAN": {"cell_angstrom": [10.5, 10.5, 30.0], "elements": "O O O Si O Si O Si O O O Si Si O Si O Si O O Si O O O Si Si O O O Si Si O Si O Si O Si O Si O Si O O Si O Si O O O O Si O O O O O O O O O O Si O Si O Si O O O O O Si O Hf Hf O Hf O O O O O O Hf O Hf Hf O Hf O Hf O O O O O Hf Hf Hf O O Hf O Hf O O O O Hf Hf O O O Hf O O O Hf O O Hf O O O Hf O O O O O O Hf O Hf O O O Hf O O Hf O O Hf O O O O P O P P Nb O O O O Nb O O O O O P P O O O O O O P O", "tags": "1110100110100011111010010000001110010101011001001011010100111100100011102221121221221211112211121112121211212121221211222122212121112122121212211111111111111111111111111111", "positions_angstrom": [[2.485, 5.709, 9.79], [3.807, 1.239, 11.823], [5.046, -0.015, 9.761], [3.048, 6.274, 8.408], [5.423, 5.578, 9.678], [3.704, 4.766, 5.943], [3.866, 1.414, 7.453], [3.779, 10.365, 12.632], [10.246, 8.878, 11.836], [5.513, 8.206, 5.328], [6.586, 5.3, 11.946], [8.765, 9.824, 6.261], [5.03, 0.634, 8.27], [2.208, 0.648, 5.504], [1.354, 9.057, 11.562], [4.946, 9.394, 12.024], [5.583, 7.021, 8.947], [7.484, 9.716, 11.112], [8.43, 1.726, 9.804], [8.962, 6.721, 6.452], [3.941, 5.93, 11.923], [8.94, 5.704, 7.732], [10.147, 10.12, 5.416], [2.449, 6.134, 11.328], [7.987, 1.631, 8.247], [7.657, 6.452, 5.481], [0.04, 3.918, 8.889], [5.44, 9.821, 7.378], [5.764, 9.775, 5.771], [8.961, 4.293, 8.528], [2.246, 9.858, 12.64], [5.915, 9.467, 10.717], [2.326, 2.975, 10.399], [3.611, 1.467, 5.853], [2.461, 5.691, 5.34], [5.151, 5.089, 11.216], [8.666, 0.412, 7.45], [8.982, 2.067, 11.294], [1.766, 6.825, 7.586], [0.653, 10.334, 8.999], [6.324, 6.992, 7.525], [8.156, 4.582, 9.907], [3.316, 2.768, 11.704], [6.371, 1.542, 8.32], [6.106, 6.777, 5.92], [9.267, 0.679, 12.023], [8.414, 3.063, 7.598], [5.112, 5.533, 5.517], [1.66, 9.74, 10.117], [1.471, 6.856, 5.978], [6.166, 8.04, 10.011], [0.759, 1.445, 8.962], [4.819, 0.511, 5.176], [2.687, 3.204, 13.117], [8.879, 8.308, 6.857], [4.676, 3.561, 11.264], [3.632, 4.993, 7.563], [3.628, 3.132, 5.53], [2.035, 7.627, 11.548], [10.42, 2.774, 11.162], [9.107, 9.836, 11.125], [9.688, 9.874, 9.586], [1.202, 9.896, 5.923], [1.726, 8.403, 5.443], [7.976, 4.615, 11.52], [1.096, 9.805, 7.527], [4.09, 7.516, 8.606], [7.354, 10.024, 5.444], [8.005, 3.093, 12.057], [1.214, 5.246, 11.921], [0.822, 2.824, 9.822], [10.402, 6.494, 5.71], [3.756, 9.352, 24.288], [9.012, 9.347, 24.3], [4.902, 0.599, 24.722], [2.165, 9.116, 20.392], [4.995, 5.928, 19.359], [-0.024, 2.347, 22.904], [1.36, 4.565, 21.078], [5.228, 5.85, 22.903], [4.898, 4.101, 24.717], [6.398, 7.622, 21.142], [3.752, 5.848, 24.288], [7.758, 2.347, 22.717], [5.191, 9.259, 20.567], [1.093, 0.599, 23.186], [8.554, 4.853, 20.584], [-0.185, 7.682, 15.446], [0.609, 1.538, 15.158], [-0.113, 5.735, 20.53], [-0.021, 9.348, 22.905], [7.754, 5.85, 22.716], [3.602, 0.008, 20.346], [7.34, 8.574, 17.048], [9.178, 6.443, 16.535], [1.088, 7.597, 23.182], [6.739, 5.782, 20.37], [4.858, 2.24, 20.372], [4.018, 3.918, 20.908], [2.462, 0.603, 24.661], [1.62, 3.128, 14.853], [10.155, 7.593, 24.715], [3.161, 5.702, 20.623], [4.898, 7.599, 24.719], [7.361, 6.52, 18.664], [6.039, 0.608, 21.059], [7.716, 0.599, 24.679], [8.902, 7.892, 18.352], [3.753, 2.348, 24.29], [6.491, 3.47, 20.233], [2.501, 5.845, 22.699], [-0.156, 3.991, 19.149], [1.09, 4.097, 23.183], [2.507, 9.359, 22.7], [8.414, 3.921, 17.554], [5.233, 9.352, 22.908], [8.509, 3.014, 19.539], [-0.241, 6.43, 18.683], [2.459, 4.1, 24.656], [9.01, 2.344, 24.3], [-0.027, 5.846, 22.9], [0.671, -0.102, 20.855], [7.713, 7.599, 24.673], [6.344, 4.099, 23.199], [10.155, 4.096, 24.718], [7.552, 1.598, 18.216], [2.506, 2.346, 22.699], [4.067, 1.981, 18.43], [2.459, 7.601, 24.651], [8.894, 1.398, 20.595], [9.23, 9.995, 20.922], [1.157, 7.376, 21.086], [9.008, 5.845, 24.299], [0.806, 4.178, 16.304], [7.712, 4.098, 24.673], [7.762, 9.356, 22.718], [5.618, 7.192, 17.736], [10.16, 0.596, 24.72], [2.279, 0.535, 17.226], [6.348, 0.6, 23.203], [8.571, 9.948, 18.865], [5.232, 2.349, 22.909], [6.343, 7.6, 23.2], [5.396, 8.826, 18.696], [8.341, 8.292, 14.737], [0.722, 9.454, 14.982], [6.073, 7.238, 15.565], [0.052, 5.31, 12.953], [8.809, 0.286, 16.368], [3.525, 1.448, 17.11], [7.066, 8.389, 15.544], [9.963, 4.835, 17.444], [1.391, 6.882, 16.541], [3.71, 7.799, 20.824], [0.058, 4.039, 13.741], [4.107, 10.513, 14.228], [0.448, 0.121, 16.376], [3.215, 2.528, 16.081], [3.734, 7.085, 17.082], [2.088, 8.397, 18.475], [9.14, 8.023, 20.357], [9.225, 5.476, 12.154], [8.687, 0.678, 17.849], [2.348, 7.075, 17.72], [6.287, 9.697, 15.068], [10.117, 1.239, 18.082], [-0.236, 8.881, 17.18], [6.012, 1.679, 14.609], [4.713, 0.524, 16.529], [2.292, 5.924, 18.759], [5.356, 0.471, 15.062], [0.238, 6.558, 13.786]]}, "notes_on_the_results": {"note": "This is one small cell. Its step scatters from cell to cell by 0.6 to 1.2 V, depending on the layer, so only the mean of many is a prediction. A state's shares are as the DFT code divides it among the atoms, and another division would give other shares. In 30 of the 114 cells in the mean, cutting 3 bonds or fewer would part the two films. The other 84 have a mean shift of −0.62 ± 0.10 V."}, "run_times": ["melt and quench of 2 cells with the learned potential PET-MAD, 64 runs (172 atoms): 2,128 to 6,033 s each on 4 vCPUs (AMD EPYC, Intel Xeon).", "r²SCAN relaxation, 127 runs (172 atoms): 105 to 955 s each on 16 vCPUs (AMD EPYC, Intel Xeon).", "HSE06 single point, 3 runs (172 atoms): 422 to 523 s each on 16 vCPUs (AMD EPYC, Intel Xeon)."]}